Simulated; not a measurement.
{"formula": "MnPd7Sb2As2", "space_group": "I4/mmm", "property": "relaxed structure and formation energy", "method": {"name": "r²SCAN", "program": "dft", "known_error": "On magnetic metals in our tests, it missed measured formation enthalpies by 0.08 eV per atom and volumes by 2% on average. Its competing phases and elements may have used any of our builds. Put on one zero, their energies agreed within 0.13 meV per atom in nine of ten, but about one magnetic run in fifty ended in another state."}, "notes": ["A learned potential took the relaxation's first steps, and DFT finished it. No distortion of lower symmetry was looked for, except any that an order of spins or orbitals brings, so the crystal may be unstable against one.", "The values with spin–orbit coupling rest on a further run, with no atom moved and the spins started along c. All the others leave it out.", "The hull is built from a list of measured and predicted phases of these elements, in the same method. Most of those were relaxed by a learned potential and then loosely by DFT, which in a few left the potential's cell as it was.", "In our tests the cohesive energies of 22 transition metals missed by 0.4 eV per atom on average, and a compound carries its elements' errors in proportion.", "The states at the Fermi level are averaged over about 0.1 eV.", "A label such as Pd1 counts that element's sites, in the structure's order.", "Our list of phases has no other structure of this formula, so none was compared.", "r²SCAN can give a metal moments that are too large, or that the real one lacks, and can choose the wrong order."], "values": {"formation_energy_eV_per_atom": -0.36, "energy_above_hull_meV_per_atom": 79, "cohesive_energy_eV_per_atom": 3.92, "band_gap_eV": 0.0, "states_at_fermi_level_per_eV_per_atom": 0.38, "unenhanced_sommerfeld_coefficient_mJ_per_K2_per_mol_of_atoms": 0.89, "density_g_per_cm3": 8.74, "volume_Å3_per_atom": 18.9, "magnetic_order": "ferromagnetic", "kind_of_order_is_decided_in_this_method": true, "net_moment_μB_per_formula_unit": 4.24, "formation_energy_with_spin_orbit_eV_per_atom": -0.356, "band_gap_with_spin_orbit_eV": 0.0, "states_at_fermi_level_with_spin_orbit_per_eV_per_atom": 0.38, "dimensions_of_bonding": 3, "is_polar": false, "nearest_neighbours_Å": {"Pd–As": 2.44, "Pd–Sb": 2.68, "Mn–Pd": 2.75}, "neighbours": {"Mn": "12 Pd (4 at 2.75 and 8 at 2.79 Å) [cuboctahedron]", "Pd1": "4 Mn at 2.75 Å and 8 Pd at 2.79 Å [cuboctahedron]", "Pd2": "1 As at 2.47 Å and 5 Sb (1 at 2.68 and 4 at 2.78 Å)", "Pd3": "2 As at 2.44 Å (105° apart), 6 Pd (4 at 2.75 and 2 at 2.79 Å) and 2 Mn at 2.79 Å", "Sb": "5 Pd (1 at 2.68 and 4 at 2.78 Å) [square pyramid]", "As": "5 Pd (4 at 2.44 and 1 at 2.47 Å)"}, "shortest_distances_of_other_pairs_Å": {"Sb–Sb": 3.53, "Mn–Mn": 3.88}, "lowest_mixture_of_other_formulas": [{"formula": "Pd8Sb3", "space_group": "R-3c", "share_of_atoms": 0.458, "formation_energy_eV_per_atom": -0.45, "structure_is_from": "the Materials Project"}, {"formula": "PdAs2", "space_group": "Pa-3", "share_of_atoms": 0.25, "formation_energy_eV_per_atom": -0.345, "structure_is_from": "the Materials Project"}, {"formula": "MnPd", "space_group": "P4/mmm", "share_of_atoms": 0.167, "formation_energy_eV_per_atom": -0.544, "structure_is_from": "the Materials Project"}, {"formula": "Pd2Sb", "space_group": "Cmc2_1", "share_of_atoms": 0.125, "formation_energy_eV_per_atom": -0.446, "structure_is_from": "the Materials Project"}], "energy_above_that_mixture_meV_per_atom": 79}, "structure": {"cell": {"a": 3.882, "c": 30.097}, "sites": [["Mn", "2a", 0, 0, 0], ["Pd", "2b", 0, 0, 0.5], ["Pd", "4e", 0, 0, 0.3022], ["Pd", "8g", 0, 0.5, 0.0666], ["Sb", "4e", 0, 0, 0.2131], ["As", "4e", 0, 0, 0.3842]], "relaxed_in": "r²SCAN", "before_relaxation": {"source": "a calculated one from the Alexandria database", "space_group": "I4/mmm", "cell": {"a": 3.911, "c": 30.286}, "sites": [["Mn", "2a", 0, 0, 0], ["Pd", "2b", 0, 0, 0.5], ["Pd", "4e", 0, 0, 0.3022], ["Pd", "8g", 0, 0.5, 0.0664], ["Sb", "4e", 0, 0, 0.2129], ["As", "4e", 0, 0, 0.384]]}}, "notes_on_the_results": {"notes": ["The formation energy is relative to antiferromagnetic δ-Mn (lower in r²SCAN than its usual form), fcc Pd (ferromagnetic in r²SCAN, unlike the real metal; the moments lower that metal by about 10 meV per Pd atom), rhombohedral Sb and black As (not its usual form)."]}, "run_times": {"relaxation_and_ground_state": ["The learned potential PET-OMat, first guess at the structure, which DFT may not use (12 atoms): 7 s on 4 vCPUs (AMD EPYC).", "r²SCAN single point, 2 runs (12 atoms, spin-polarised): 12 s (49 k-points) and 40 s (200 k-points, light settings) on 4 vCPUs (Intel Xeon).", "r²SCAN single point, 7 runs (spin-polarised): from 9 s (12 atoms, 400 k-points) to 3.1 min (48 atoms, 144 k-points, light settings) on 16 vCPUs, summing to 5.6 min.", "r²SCAN relaxation (12 atoms, 200 k-points, spin-polarised, 5 steps): 12 s on 16 vCPUs (AMD EPYC).", "r²SCAN single point with band energies (12 atoms, 400 k-points, bands at 119 k-points, spin-polarised): 49 s on 16 vCPUs (Intel Xeon).", "r²SCAN single point with density of states (12 atoms, 81 k-points, 648-point k-mesh for the density of states, spin-polarised): 9 s on 16 vCPUs (AMD EPYC).", "r²SCAN+SOC single point with density of states (12 atoms, 81 k-points, 648-point k-mesh for the density of states): 90 s on 16 vCPUs (Intel Xeon).", "Together these used 2.3 vCPU-hours."]}}